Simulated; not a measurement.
{"material": "K₀.₅Na₀.₅SbO₃/BaTiO₃ on K₀.₅Na₀.₅SbO₃(001)", "family": "junctions of perovskite oxides", "design": {"substrate": "K0.5Na0.5SbO3", "face": "001", "first": "K0.5Na0.5SbO3", "second": "BaTiO3"}, "junction": "K₀.₅Na₀.₅SbO₃/BaTiO₃ on K₀.₅Na₀.₅SbO₃(001)", "structure": "perovskite", "substrate": "K₀.₅Na₀.₅SbO₃", "face": "(001)", "method": {"program": "dft", "version": "0.2.0 for most permittivities and relaxations of superlattices", "settings": "PAW at 520 eV. Each layer is relaxed in r²SCAN as a strained bulk crystal. Its band edges are those of a dielectric-dependent hybrid, which is PBE0 with its share of exact exchange set once to the inverse of the layer's electronic permittivity in r²SCAN. r²SCAN adds the shifts from a finer k-mesh and from spin–orbit coupling. The potentials at the atoms of an r²SCAN superlattice line up the two layers, whose middles are held while the interfaces relax, and the barriers are the mean of its two interfaces'."}, "check_against_measurements": {"summary": "The barrier for holes was compared with five measured junctions (Schafranek et al., 2011; Treske et al., 2015; Baniecki et al., 2017; Kim et al., 2019; Hoffmann et al., 2026), which are too few for a verdict. Two of the five are photoemission values that their authors think 0.3 and 0.4 eV too small, and two more junctions were left out since laboratories disagree. Its mean error was 0.58 eV in a value, more than the measured values' mean size of 0.34 eV, and 0.43 eV in a change between two junctions, which beats predicting no change (0.73 eV) only through one of the five. Two barriers calculated as 1.1 eV were measured as 0.16 and 0.30 eV, and one calculated as −0.54 eV as 0.15 eV. HSE06, which hadn't been chosen beforehand, did better on the same five, with 0.37 eV in a value and 0.16 eV in a change. The barrier for electrons did worse than predicting no change, with a mean error of 1.2 eV on six junctions, whose values were derived from valence offsets and gaps, or from tunnelling fits that their authors call underestimates (Kim et al., 2017 and 2019; Cho et al., 2021). Alloys and the gaps are unchecked.", "properties": {"barrier for holes": {"bar": "missed, with too few cases, an error in a change of 0.43 eV, against a bar of 0.35 and 0.73 for predicting no change, and an error in a value of 0.58 eV, against a bar of 0.17", "least_change_taken_as_resolved": "0.75 eV"}}, "failed": {"barrier for electrons": "an error in a change of 0.83 eV, against a bar of 0.13 and 0.27 for predicting no change"}}, "warnings": "An alloy is one small ordered cell, the interfaces are undoped, and the atoms don't vibrate. Whether a layer could be grown, or would relax its strain, separate or take another structure, is untested. Each bulk layer keeps a centre of inversion, so a ferroelectric is calculated unpolarised. The superlattice's free planes can polarise. In five junctions with a titanate, barring their moves in the plane changed the r²SCAN line-up by up to 0.05 eV. Relaxed in the DFT code's r²SCAN, eleven alloys' lattice constants lay from 0.1% below to 0.8% above the interpolated ones, so an alloy's strains can be out by that much. Two B cations in equal amounts are in rock-salt order, whose gap may be far from a random alloy's. The layers share an AO plane at one interface and a BO₂ plane at the other, and the barriers are the mean of the two. Those planes leave no charge even where the cations' valences differ, so any electron gas is left out.", "definitions": "The barrier for electrons is the second layer's conduction edge less the first's, and that for holes is the first's valence edge less the second's. Of the four methods, the last is the result, and the only one that the check against measurements speaks of. The substrate only sets the lattice in the plane. Strain is positive under tension, against a lattice that in an alloy is interpolated linearly between calculated ones.", "barriers_from_the_first_layer_into_the_second_eV": {"r²SCAN": {"electrons": 1.375, "holes": -0.37}, "HSE06": {"electrons": 1.788, "holes": -0.526}, "dielectric-dependent hybrid": {"electrons": 1.585, "holes": -0.943}, "that hybrid with spin–orbit coupling": {"electrons": 1.571, "holes": -0.945}}, "calculated_alignment": "staggered (type II)", "layers": [{"material": "K₀.₅Na₀.₅SbO₃", "is_an_ordered_model_of_an_alloy": true, "strains_along_the_cell_vectors_in_the_plane_percent": [0.0, 0.0], "principal_strains_in_the_plane_percent": [0.0, 0.0], "strain_along_the_growth_percent": 0.74, "mean_bonds_A": {"Sb–O": 1.981}, "mean_B_O_B_angles_degrees": {"in the plane": 161.7, "across the plane": 162.4}, "electronic_permittivity_r2scan": 4.18, "share_of_exact_exchange": 0.239, "orbitals_of_the_edges_r2scan": {"valence": {"O 2p": 0.999}, "conduction": {"O 2s": 0.153, "O 2p": 0.484, "Sb 5s": 0.333, "K 4s": 0.013, "Na 3s": 0.015}}, "gap_eV": {"r²SCAN": 1.149, "HSE06": 1.96, "dielectric-dependent hybrid": 2.571, "that hybrid with spin–orbit coupling": 2.577}, "structure_before_relaxing_A": {"symbols": ["O", "O", "O", "O", "O", "O", "O", "O", "O", "O", "O", "O", "Sb", "Sb", "Sb", "Sb", "K", "Na", "K", "Na"], "cell": [[5.516, 0.0, 0.0], [0.0, 5.516, 0.0], [0.0, 0.0, 7.801]], "positions": [[1.2411, 1.5169, -0.19502], [3.9991, 1.2411, 0.19502], [1.5169, 4.2749, -0.19502], [4.2749, 3.9991, 0.19502], [0.275807, 0.0, 1.95025], [2.482193, 2.758, 1.95025], [1.2411, 1.5169, 4.09552], [3.9991, 1.2411, 3.70548], [1.5169, 4.2749, 4.09552], [4.2749, 3.9991, 3.70548], [-0.275807, 0.0, 5.85075], [3.033807, 2.758, 5.85075], [0.0, 0.0, 0.0], [2.758, 2.758, 0.0], [0.0, 0.0, 3.9005], [2.758, 2.758, 3.9005], [2.758, 0.0, 1.95025], [0.0, 2.758, 1.95025], [2.758, 0.0, 5.85075], [0.0, 2.758, 5.85075]]}, "structure_after_relaxing_A": {"symbols": ["O", "O", "O", "O", "O", "O", "O", "O", "O", "O", "O", "O", "Sb", "Sb", "Sb", "Sb", "K", "Na", "K", "Na"], "cell": [[5.516, 0.0, 0.0], [0.0, 5.516, 0.0], [0.0, 0.0, 7.858382]], "positions": [[1.177326, 1.580605, 7.575973], [3.976721, 1.218639, 0.000683], [1.539279, 4.297361, 7.857699], [4.338674, 3.935395, 0.282408], [0.14704, 0.265925, 1.964595], [2.491161, 2.611451, 1.964595], [1.177326, 1.580605, 4.211599], [3.976721, 1.218639, 3.928508], [1.539279, 4.297361, 3.929873], [4.338674, 3.935395, 3.646782], [5.36896, -0.265925, 5.893786], [3.024839, 2.904549, 5.893786], [-0.0, 0.0, 0.0], [2.758, 2.758, 0.0], [-0.0, 0.0, 3.929191], [2.758, 2.758, 3.929191], [2.802361, -0.045026, 1.964595], [0.058822, 2.700937, 1.964595], [2.713639, 0.045026, 5.893786], [-0.058822, 2.815063, 5.893786]]}}, {"material": "BaTiO₃", "is_an_ordered_model_of_an_alloy": false, "strains_along_the_cell_vectors_in_the_plane_percent": [-2.35, -2.35], "principal_strains_in_the_plane_percent": [-2.35, -2.35], "strain_along_the_growth_percent": 1.82, "mean_bonds_A": {"Ti–O": 1.978}, "mean_B_O_B_angles_degrees": {"in the plane": 180.0, "across the plane": 180.0}, "electronic_permittivity_r2scan": 6.0, "share_of_exact_exchange": 0.167, "orbitals_of_the_edges_r2scan": {"valence": {"O 2p": 1.0}, "conduction": {"Ti 3d": 1.0}}, "gap_eV": {"r²SCAN": 2.155, "HSE06": 3.222, "dielectric-dependent hybrid": 3.213, "that hybrid with spin–orbit coupling": 3.202}, "structure_before_relaxing_A": {"symbols": ["O", "O", "O", "O", "O", "O", "O", "O", "O", "O", "O", "O", "Ti", "Ti", "Ti", "Ti", "Ba", "Ba", "Ba", "Ba"], "cell": [[5.516, 0.0, 0.0], [0.0, 5.516, 0.0], [0.0, 0.0, 8.103011]], "positions": [[1.2411, 1.5169, -0.202598], [3.9991, 1.2411, 0.202598], [1.5169, 4.2749, -0.202598], [4.2749, 3.9991, 0.202598], [0.275769, 0.0, 2.025753], [2.482231, 2.758, 2.025753], [1.2411, 1.5169, 4.254104], [3.9991, 1.2411, 3.848908], [1.5169, 4.2749, 4.254104], [4.2749, 3.9991, 3.848908], [-0.275769, 0.0, 6.077259], [3.033769, 2.758, 6.077259], [0.0, 0.0, 0.0], [2.758, 2.758, 0.0], [0.0, 0.0, 4.051506], [2.758, 2.758, 4.051506], [2.758, 0.0, 2.025753], [0.0, 2.758, 2.025753], [2.758, 0.0, 6.077259], [0.0, 2.758, 6.077259]]}, "structure_after_relaxing_A": {"symbols": ["O", "O", "O", "O", "O", "O", "O", "O", "O", "O", "O", "O", "Ti", "Ti", "Ti", "Ti", "Ba", "Ba", "Ba", "Ba"], "cell": [[5.516, 0.0, 0.0], [0.0, 5.516, 0.0], [0.0, 0.0, 8.133093]], "positions": [[1.378967, 1.379042, 8.133099], [4.136967, 1.378958, -6e-06], [1.379033, 4.137042, 8.133099], [4.137033, 4.136958, -6e-06], [-0.0, 1.6e-05, 2.033273], [2.758, 2.758016, 2.033273], [1.378967, 1.379042, 4.06654], [4.136967, 1.378958, 4.066553], [1.379033, 4.137042, 4.06654], [4.137033, 4.136958, 4.066553], [5.516, -1.6e-05, 6.09982], [2.758, 2.757984, 6.09982], [0.0, 0.0, -0.0], [2.758, 2.758, -0.0], [0.0, 0.0, 4.066546], [2.758, 2.758, 4.066546], [2.758005, 3.4e-05, 2.033273], [-5e-06, 2.758034, 2.033273], [2.757995, -3.4e-05, 6.09982], [5e-06, 2.757966, 6.09982]]}}], "superlattice": {"thicknesses_A": {"BaTiO₃": 22.4, "K₀.₅Na₀.₅SbO₃": 25.5}, "atoms_held": [1, 3, 6, 8, 11, 14, 17, 20, 23, 26, 29, 31, 34, 36, 39, 42, 45, 48, 51, 53, 56, 59, 63, 66, 70, 73, 76, 79, 82, 85, 89, 92, 95, 98, 102, 105, 108, 111, 115, 118], "structure_before_relaxing_A": {"symbols": ["O", "O", "O", "O", "O", "O", "O", "O", "O", "O", "O", "O", "O", "O", "O", "O", "O", "O", "O", "O", "O", "O", "O", "O", "O", "O", "O", "O", "O", "O", "O", "O", "O", "Ti", "Ti", "Ti", "Ti", "Ti", "Ti", "Ti", "Ti", "Ti", "Ti", "Ti", "Ba", "Ba", "Ba", "Ba", "Ba", "Ba", "Ba", "Ba", "Ba", "Ba", "Ba", "O", "O", "O", "O", "O", "O", "O", "O", "O", "O", "O", "O", "O", "O", "O", "O", "O", "O", "O", "O", "O", "O", "O", "O", "O", "O", "O", "O", "O", "O", "O", "O", "O", "O", "O", "O", "O", "O", "O", "Sb", "Sb", "Sb", "Sb", "Sb", "Sb", "Sb", "Sb", "Sb", "Sb", "Sb", "Sb", "Sb", "K", "K", "K", "Na", "Na", "Na", "K", "K", "K", "K", "Na", "Na", "Na"], "cell": [[5.516, 0.0, 0.0], [0.0, 5.516, 0.0], [0.0, 0.0, 47.905747]], "positions": [[1.378967, 1.379042, 6e-06], [1.378967, 1.379042, 8.133099], [1.378967, 1.379042, 16.266192], [4.136967, 1.378958, 8.133087], [4.136967, 1.378958, 16.26618], [1.379033, 4.137042, 6e-06], [1.379033, 4.137042, 8.133099], [1.379033, 4.137042, 16.266192], [4.137033, 4.136958, 8.133087], [4.137033, 4.136958, 16.26618], [0.0, 1.6e-05, 2.033273], [0.0, 1.6e-05, 10.166366], [0.0, 1.6e-05, 18.299459], [2.758, 2.758016, 2.033273], [2.758, 2.758016, 10.166366], [2.758, 2.758016, 18.299459], [1.378967, 1.379042, 4.06654], [1.378967, 1.379042, 12.199633], [1.378967, 1.379042, 20.332726], [4.136967, 1.378958, 4.066553], [4.136967, 1.378958, 12.199646], [4.136967, 1.378958, 20.332739], [1.379033, 4.137042, 4.06654], [1.379033, 4.137042, 12.199633], [1.379033, 4.137042, 20.332726], [4.137033, 4.136958, 4.066553], [4.137033, 4.136958, 12.199646], [4.137033, 4.136958, 20.332739], [0.0, 5.515984, 6.09982], [0.0, 5.515984, 14.232913], [2.758, 2.757984, 6.09982], [2.758, 2.757984, 14.232913], [2.758, 2.757984, 22.366006], [0.0, -0.0, 0.0], [0.0, -0.0, 8.133093], [0.0, -0.0, 16.266186], [2.758, 2.758, 8.133093], [2.758, 2.758, 16.266186], [0.0, -0.0, 4.066546], [0.0, -0.0, 12.199639], [0.0, -0.0, 20.332732], [2.758, 2.758, 4.066546], [2.758, 2.758, 12.199639], [2.758, 2.758, 20.332732], [2.758005, 3.4e-05, 2.033273], [2.758005, 3.4e-05, 10.166366], [2.758005, 3.4e-05, 18.299459], [5.515995, 2.758034, 2.033273], [5.515995, 2.758034, 10.166366], [5.515995, 2.758034, 18.299459], [2.757995, 5.515966, 6.09982], [2.757995, 5.515966, 14.232913], [5e-06, 2.757966, 6.09982], [5e-06, 2.757966, 14.232913], [5e-06, 2.757966, 22.366006], [1.177326, 1.580605, 24.048193], [1.177326, 1.580605, 31.906575], [1.177326, 1.580605, 39.764957], [3.976721, 1.218639, 24.331285], [3.976721, 1.218639, 32.189667], [3.976721, 1.218639, 40.048049], [3.976721, 1.218639, 0.000683], [1.539279, 4.297361, 24.329919], [1.539279, 4.297361, 32.188301], [1.539279, 4.297361, 40.046683], [4.338674, 3.935395, 24.61301], [4.338674, 3.935395, 32.471392], [4.338674, 3.935395, 40.329774], [4.338674, 3.935395, 0.282408], [0.14704, 0.265925, 26.295197], [0.14704, 0.265925, 34.153579], [0.14704, 0.265925, 42.011961], [2.491161, 2.611451, 26.295197], [2.491161, 2.611451, 34.153579], [2.491161, 2.611451, 42.011961], [1.177326, 1.580605, 28.542201], [1.177326, 1.580605, 36.400583], [1.177326, 1.580605, 44.258965], [3.976721, 1.218639, 28.25911], [3.976721, 1.218639, 36.117492], [3.976721, 1.218639, 43.975874], [1.539279, 4.297361, 28.260475], [1.539279, 4.297361, 36.118857], [1.539279, 4.297361, 43.977239], [4.338674, 3.935395, 27.977384], [4.338674, 3.935395, 35.835766], [4.338674, 3.935395, 43.694148], [5.36896, 5.250075, 22.366006], [5.36896, 5.250075, 30.224388], [5.36896, 5.250075, 38.08277], [5.36896, 5.250075, 45.941152], [3.024839, 2.904549, 30.224388], [3.024839, 2.904549, 38.08277], [3.024839, 2.904549, 45.941152], [-0.0, -0.0, 24.330602], [-0.0, -0.0, 32.188984], [-0.0, -0.0, 40.047366], [2.758, 2.758, 24.330602], [2.758, 2.758, 32.188984], [2.758, 2.758, 40.047366], [2.758, 2.758, 0.0], [-0.0, -0.0, 28.259793], [-0.0, -0.0, 36.118175], [-0.0, -0.0, 43.976557], [2.758, 2.758, 28.259793], [2.758, 2.758, 36.118175], [2.758, 2.758, 43.976557], [2.802361, 5.470974, 26.295197], [2.802361, 5.470974, 34.153579], [2.802361, 5.470974, 42.011961], [0.058822, 2.700937, 26.295197], [0.058822, 2.700937, 34.153579], [0.058822, 2.700937, 42.011961], [2.713639, 0.045026, 22.366006], [2.713639, 0.045026, 30.224388], [2.713639, 0.045026, 38.08277], [2.713639, 0.045026, 45.941152], [5.457178, 2.815063, 30.224388], [5.457178, 2.815063, 38.08277], [5.457178, 2.815063, 45.941152]]}, "structure_after_relaxing_A": {"symbols": ["O", "O", "O", "O", "O", "O", "O", "O", "O", "O", "O", "O", "O", "O", "O", "O", "O", "O", "O", "O", "O", "O", "O", "O", "O", "O", "O", "O", "O", "O", "O", "O", "O", "Ti", "Ti", "Ti", "Ti", "Ti", "Ti", "Ti", "Ti", "Ti", "Ti", "Ti", "Ba", "Ba", "Ba", "Ba", "Ba", "Ba", "Ba", "Ba", "Ba", "Ba", "Ba", "O", "O", "O", "O", "O", "O", "O", "O", "O", "O", "O", "O", "O", "O", "O", "O", "O", "O", "O", "O", "O", "O", "O", "O", "O", "O", "O", "O", "O", "O", "O", "O", "O", "O", "O", "O", "O", "O", "O", "Sb", "Sb", "Sb", "Sb", "Sb", "Sb", "Sb", "Sb", "Sb", "Sb", "Sb", "Sb", "Sb", "K", "K", "K", "Na", "Na", "Na", "K", "K", "K", "K", "Na", "Na", "Na"], "cell": [[5.516, 0.0, 0.0], [0.0, 5.516, 0.0], [0.0, 0.0, 47.905747]], "positions": [[1.351743, 1.38978, -0.069285], [1.378967, 1.379042, 8.133099], [1.378211, 1.380506, 16.249575], [4.136967, 1.378958, 8.133087], [4.135408, 1.379892, 16.251705], [1.362808, 4.146664, 0.001843], [1.379033, 4.137042, 8.133099], [1.378744, 4.139488, 16.251734], [4.137033, 4.136958, 8.133087], [4.135994, 4.139039, 16.253534], [0.017563, 0.013489, 2.118141], [0.0, 1.6e-05, 10.166366], [0.001591, 0.006326, 18.284455], [2.735469, 2.740796, 1.973845], [2.758, 2.758016, 10.166366], [2.752648, 2.757257, 18.283091], [1.38598, 1.385847, 4.091884], [1.378967, 1.379042, 12.199633], [1.369538, 1.386455, 20.297738], [4.12885, 1.38594, 4.079803], [4.136967, 1.378958, 12.199646], [4.144911, 1.393861, 20.280652], [1.386568, 4.129282, 4.082119], [1.379033, 4.137042, 12.199633], [1.363392, 4.127973, 20.280288], [4.127837, 4.129652, 4.070938], [4.137033, 4.136958, 12.199646], [4.135865, 4.136093, 20.259755], [-0.001787, 5.514548, 6.156656], [0.0, 5.515984, 14.232913], [2.759915, 2.760291, 6.084328], [2.758, 2.757984, 14.232913], [2.800845, 2.804965, 22.366545], [-0.015518, -0.009682, -0.156444], [0.0, 0.0, 8.133093], [-0.000835, 0.001248, 16.246772], [2.758, 2.758, 8.133093], [2.75684, 2.758941, 16.248764], [0.00161, 0.004639, 4.005161], [0.0, 0.0, 12.199639], [-0.00419, 0.003356, 20.276505], [2.756066, 2.760153, 4.157322], [2.758, 2.758, 12.199639], [2.761706, 2.76941, 20.278158], [2.755626, 0.003421, 2.058859], [2.758005, 3.4e-05, 10.166366], [2.755115, 0.004473, 18.298877], [5.515398, 2.758713, 2.054435], [5.515995, 2.758034, 10.166366], [5.515409, 2.759932, 18.274153], [2.758355, 5.516657, 6.112953], [2.757995, 5.515966, 14.232913], [-0.00045, 2.759107, 6.112316], [5e-06, 2.757966, 14.232913], [0.000524, 2.760008, 22.22423], [1.231424, 1.528409, 24.256658], [1.177326, 1.580605, 31.906575], [1.179381, 1.578025, 39.756144], [4.011206, 1.240809, 24.311031], [3.976721, 1.218639, 32.189667], [3.980316, 1.223706, 40.044129], [4.161989, 1.378171, 0.019182], [1.518649, 4.26406, 24.312388], [1.539279, 4.297361, 32.188301], [1.534347, 4.293833, 40.033747], [4.337048, 3.938557, 24.55017], [4.338674, 3.935395, 32.471392], [4.335099, 3.93897, 40.323765], [4.15192, 4.156815, 0.091943], [0.111377, 0.212176, 26.31134], [0.14704, 0.265925, 34.153579], [0.149436, 0.25836, 41.989684], [2.548673, 2.647178, 26.311463], [2.491161, 2.611451, 34.153579], [2.488894, 2.623059, 41.993298], [1.175711, 1.583447, 28.523957], [1.177326, 1.580605, 36.400583], [1.164695, 1.596954, 44.204896], [3.975026, 1.20957, 28.269181], [3.976721, 1.218639, 36.117492], [3.963151, 1.208493, 43.948304], [1.549242, 4.299824, 28.268363], [1.539279, 4.297361, 36.118857], [1.549137, 4.311308, 43.981366], [4.35163, 3.923567, 28.009798], [4.338674, 3.935395, 35.835766], [4.348076, 3.92795, 43.713656], [5.471149, 5.47499, 22.366914], [5.373151, 5.252038, 30.231516], [5.36896, 5.250075, 38.08277], [5.426168, 5.390412, 45.907084], [3.022613, 2.901121, 30.231637], [3.024839, 2.904549, 38.08277], [2.96629, 2.853543, 45.907594], [0.009862, -0.003859, 24.3429], [0.0, 0.0, 32.188984], [-0.000921, -0.000398, 40.033914], [2.76393, 2.749773, 24.343057], [2.758, 2.758, 32.188984], [2.756937, 2.759252, 40.036663], [2.760742, 2.764975, -0.034467], [0.000605, -0.00708, 28.270147], [0.0, 0.0, 36.118175], [0.003259, 0.007069, 43.940351], [2.766616, 2.758514, 28.270149], [2.758, 2.758, 36.118175], [2.753404, 2.755802, 43.950097], [2.794636, 5.480798, 26.283419], [2.802361, 5.470974, 34.153579], [2.800055, 5.469313, 41.995549], [0.074185, 2.687075, 26.32592], [0.058822, 2.700937, 34.153579], [0.054422, 2.698177, 41.999533], [2.742032, 0.018276, 22.212554], [2.713883, 0.044733, 30.228279], [2.713639, 0.045026, 38.08277], [2.736548, 0.030926, 45.974068], [5.460013, 2.81489, 30.220743], [5.457178, 2.815063, 38.08277], [5.463571, 2.788874, 45.948094]]}}, "run_times": ["r²SCAN relaxation of a strained layer in the DFT code, 4 runs (20 atoms): 29 to 72 s each on 16 vCPUs (Intel Xeon).", "r²SCAN bands and permittivity of a strained layer in the DFT code, 2 runs (20 atoms): 37 to 106 s each on 16 vCPUs (AMD EPYC, Intel Xeon).", "r²SCAN, HSE06, dielectric-dependent hybrid and spin–orbit levels of a strained layer in the DFT code, 2 runs (20 atoms): 66 to 198 s each on 16 vCPUs (AMD EPYC, Intel Xeon).", "r²SCAN relaxation of the superlattice (120 atoms): 590 s on 16 vCPUs (Intel Xeon)."]}